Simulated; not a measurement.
{"formula": "LaAgZn2", "space_group": "Fm-3m", "property": "optical response and colour of a metal", "method": {"name": "r²SCAN", "program": "dft", "known_error": "In our tests on 21 metals, its reflectance near 633 nm missed the measured one by 4 percentage points in the median, but by 19 to 28 in copper, TiN and AuAl₂, and in an earlier test by 38 in VN."}, "notes": ["The spectrum is that of independent particles, without local fields or spin–orbit coupling. The free electrons' damping isn't calculated, but taken as 0.1 eV. The transitions between bands are smeared by 0.1 eV, and their lifetimes, which would smooth peaks and dips, are left out.", "A reflectance is a flat surface's at normal incidence, and the colour is that of its mirror reflection in daylight. They and ε are means over polarisations. The film is free-standing and has that mean ε, and the sunlight is AM1.5G. The sphere is far smaller than the wavelength, and a value for a range is a mean over photon energy.", "r²SCAN puts the filled d bands of Ag too high, so any transitions from them begin too low, in a true metal by some tenths of an eV. r²SCAN misplaces the f levels of La, so the transitions from or to them are unreliable.", "The lowest plasmon is taken as the first energy at which ε₁ rises through zero with an ε₂ under 2, or under 5 if that zero is sharp. The strongest peak of energy loss can lie far higher. Over 8 eV ε₁ often grazes zero, so the plasmon can be many eV wide, and another zero could have counted. Its energy hasn't been tested against measurement."], "caution": "The crystal's structure or ground state is in some doubt; see the notes after the results.", "structure": {"cell": {"a": 6.916}, "sites": [["La", "4a", 0, 0, 0], ["Ag", "4b", 0.5, 0.5, 0.5], ["Zn", "8c", 0.25, 0.25, 0.25]], "relaxed_in": "r²SCAN", "starting_structure": "a calculated one from the Alexandria database"}, "values": {"unscreened_plasma_energy_of_free_electrons_eV": 3.62, "lowest_plasmon_eV": 11.94, "interband_onset_eV": null, "reflectance_percent": {"450 nm": 54, "550 nm": 61, "633 nm": 62, "650 nm": 62}, "permittivity_at_633_nm": {"ε1": -7.1, "ε2": 21}, "interband_ε2": {"0.5 eV": 55, "0.75 eV": 40, "1 eV": 34, "1.25 eV": 30, "1.5 eV": 28, "2 eV": 20, "3 eV": 8.3, "5 eV": 6.8}, "plasmonic_quality_−ε1/ε2_at_633_nm": 0.34, "colour_CIELAB": {"L*": 82, "a*": 0, "b*": 7, "C*": 7}, "sunlight_absorbed_by_an_opaque_piece_percent": 40, "daylight_through_a_10_nm_film_percent": 26, "absorption_of_a_small_sphere_in_water_um2_per_um3": {"400 to 700 nm": 21, "700 to 1350 nm": 4.8}, "mean_interband_ε2_from_800_to_2500_nm": 36}, "ground_state": {"method": "r²SCAN", "program": "dft", "energy_above_hull_meV_per_atom": 88, "magnetic_order": "none"}, "notes_on_the_results": {"notes": ["The mean ε₁ first rises through zero at 4.15 eV, but with an ε₂ of 4.9 that is too damped to count as a plasmon. With such a loss a zero counts only if its width is under a fifth of its energy, and this one's width is 1.15 eV. The lowest zero that is sharp, or has little loss, is the plasmon at 11.94 eV.", "Up to 8 eV, the mean ε₂ of the transitions between bands has local peaks of 8.5 at 4.7 eV and 8.3 at 6.1 eV. It is already over 1 at 0.3 eV, the lowest energy that is looked at, so no onset is given. A clear window, in which it stays under 1 just above the plasmon, is looked for only where the plasmon lies under 5 eV.", "Between 0.5 and 5 eV, a small sphere of it in water absorbs with its most prominent peak at 3.88 eV, where its cross-section for each volume is 70 μm² per μm³ and ε is −1.8 + 5.4i. The sphere's plasmon needs ε₁ near −3.5 and a small ε₂.", "The remaining notes are on the crystal's structure and ground state.", "Another structure of this formula, one built by analogy with a form of PrAgZn₂, in space group Pnma, lies 78 meV per atom below the crystal."]}, "run_times": {"this_property": ["r²SCAN single point with independent-particle optics (4 atoms, 9×9×9 k-mesh, 65 bands, k·p interpolation between the k-points): 34 s on 4 vCPUs (Intel Xeon)."]}}